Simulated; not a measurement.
{"formula": "Ag3Br4", "space_group": "I4_1/amd", "property": "Bader charges", "method": {"name": "r²SCAN+rVV10, with Bader's analysis of the density", "program": "our DFT code", "known_error": "In our tests on over 100 crystals, our DFT code's and VASP's mean charges of an element differed by 0.01 e in the median, and by about 0.3 e at most, in perchlorates, where our DFT code's match a calculation with all the electrons."}, "notes": ["Sites are numbered by element in the order of the structure's list, and are given only where an element's atoms differ by 0.05 e or more.", "A Bader charge is not an oxidation state: in a salt it's usually smaller, and in an alloy it also counts how the atoms share the space.", "Our own script averages the atoms' charges, and gives any maximum of the density on a bond between two like atoms of a non-metal or metalloid to those atoms.", "Electrons between the atoms, as in an electride, count as an atom's unless the density has a maximum there."], "caution": "The crystal's structure or ground state is in some doubt; see the notes after the results.", "structure": {"origin_choice": 2, "cell": {"a": 7.735, "c": 12.714}, "sites": [["Ag", "4a", 0, 0.75, 0.125], ["Ag", "8d", 0, 0, 0.5], ["Br", "16h", 0, 0.0069, 0.2608]], "relaxed_in": "r²SCAN+rVV10", "starting_structure": "a calculated one from the Open Quantum Materials Database"}, "values": {"mean_charges_e": {"Ag": 0.57, "Br": -0.43}, "charges_of_unlike_sites_e": {"Ag1": 0.53, "Ag2": 0.59}, "mean_basin_volumes_Å3": {"Ag": 20.7, "Br": 32.0}}, "ground_state": {"method": "r²SCAN+rVV10", "program": "our DFT code", "energy_above_hull_meV_per_atom": 32, "magnetic_order": "none"}, "notes_on_the_results": {"notes": ["The remaining notes are on the crystal's structure and ground state.", "The crystal's relaxation began in space group Imma with 14 atoms in the primitive cell, and ended within 0.03 Å of the higher symmetry of space group I4_1/amd.", "The crystal lies 32 meV per atom above another structure of this formula, one built by analogy with a form of Ag₃Br₂F₂, in space group C2/m.", "By the formula's charges, there are holes on its Ag or its anions, which r²SCAN+rVV10 may spread too far. So the real crystal may have moments or a gap, as most other salts with such holes do in our calculations."]}, "run_times": {"this_property": ["Our DFT code, r²SCAN+rVV10 single point with Bader charges (14 atoms, 245 k-points, spin-polarised): 74 s on 16 vCPUs (Intel Xeon)."]}}